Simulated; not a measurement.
{"material": "amorphous SiO₂/largely crystalline HfO₂ with an oxide layer of 75% Nb and 25% Th", "family": "dipole layers between amorphous silica and largely crystalline hafnia", "design": {"dopant": "Nb", "codopant": "Th", "share": 25}, "added_cations_1e14_per_cm2": {"Nb": 5.44, "Th": 1.81}, "method": "Learned potentials made this structure. NEP89 quenched the two films, and PET-MAD relaxed them, and then, with every mass set to 25 u, melted the middle of the stack at 5000 K, held it at 3200 K for 4.5 ps, cooled it to 1400 K in 9 ps and then to 100 K, and relaxed it. r²SCAN at 500 eV (PAW, Γ point, dipole correction) then relaxed it for up to 12 steps, towards 0.12 eV/Å. Atoms tagged 0 stayed where the potentials put them, and those tagged 2 moved as one body. The undoped stacks' and crystalline oxides' values were calculated beforehand in the DFT code, with the same PAW files. A threshold shift is the vacuum step of a blank, which is the same stack with a layer of HfO₂, less this stack's.", "check_against_measurements": "This method missed its check: for six elements, differences between mean shifts were 0.32 V off, where 0.25 was allowed and predicting no change gives 0.44. That supports a large change's direction, and not its size. The other quantities are unchecked. No measured shift was compared for Nb. No measured shift was compared for Th.", "limits": "There is no silicon channel, gate metal or fixed charge, and the layer was put at the interface by hand. The potentials have no explicit long-range electrostatics. PET-MAD's energies favour large dipoles more than r²SCAN's do, so it probably exaggerates differences between layers. The slab's free faces can set its gap. The melt's height is fixed by an assumed volume for each oxide, which the added thickness mostly repeats.", "note": "This is one small glass. Its step scatters from glass to glass by 0.6 to 1.2 V, depending on the layer, so only the mean of many is a prediction. A state's shares are as the DFT code divides it among the atoms, and another division would give other shares.", "zero_of_the_shifts": "The blank only adds HfO₂ to HfO₂, which should shift nothing, yet its vacuum step lies 0.26 ± 0.05 V from that of the stack with no layer, for an unknown cause. So the zero of these shifts is unsure by about that much, and those from the blank were mostly more negative than the measured ones. This layer's mean shift is negative from the blank and positive from the stack with no layer, so the calculation doesn't show which way it moves a threshold.", "threshold_shift_of_all_cells_V": {"mean": -0.131, "standard_error": 0.058, "cells": 126, "mean_from_the_stack_with_no_layer": 0.15}, "left_out_of_the_mean_because": "the gap was under 0.2 eV", "r2SCAN": {"vacuum_step_hafnia_less_silica_eV": -3.947, "slab_gap_eV": 0.044, "highest_filled_state_shares": {"Si": 0.07, "O": 0.93, "Hf": 0.0, "Nb": 0.0, "Th": 0.0}, "lowest_empty_state_shares": {"Si": 0.01, "O": 0.33, "Hf": 0.04, "Nb": 0.62, "Th": 0.01}, "threshold_shift_V": 3.326, "largest_force_left_eV_per_angstrom": 0.43, "dopants": {"Nb": {"effective_coordination_number": 4.19, "oxygen_bond_angstrom": 1.904, "share_of_its_oxygens_on_Si": 0.28, "share_of_its_oxygens_on_Hf": 0.44}, "Th": {"effective_coordination_number": 5.39, "oxygen_bond_angstrom": 2.323, "share_of_its_oxygens_on_Si": 0.5, "share_of_its_oxygens_on_Hf": 0.2}}, "Si_O_Si_bridges": 42, "oxygens_on_one_Si": 12, "O_O_bonds": 0}, "structure_from_the_learned_potentials": {"cell_angstrom": [10.5, 10.5, 30.0], "elements": "Si O O Si Si O O O O Si O O O Si O Si O Si O O O O Si O Si Si Si Si O O Si O O O Si Si Si Si O O O O Si O O O Si O O O O O O O O Si O O O O O O O O O Si O Si O Si O Si O O O Hf O O Hf O Hf Hf Hf O O Hf Hf O Hf O O O Hf O Hf O O O O O Hf Hf O O Hf O Hf O O O O O O Hf Hf O O Hf O O O O O Hf O Hf O O O Hf O Hf O O O Hf Hf O O Hf O O O O O O O Nb Th Nb Th O O O O O O O O Nb O Nb O O O Nb O O O O Nb", "tags": "011110101110101011011100011100110011010010000101001111111101111000100001212211212121211222211211112122212211112111122122121122222212211212112121111111111111111111111111111", "positions_angstrom": [[6.169, 8.598, 8.635], [8.899, 1.122, 10.297], [10.158, 3.269, 9.519], [9.076, 1.414, 11.899], [7.527, 5.306, 11.697], [3.147, 6.063, 6.876], [3.691, 5.224, 10.556], [7.966, 6.501, 6.133], [5.469, 8.264, 10.062], [8.938, 8.972, 12.033], [7.85, 5.197, 13.275], [3.481, 0.656, 8.296], [6.135, 4.54, 11.371], [1.668, 5.991, 7.566], [7.291, 9.203, 11.922], [1.436, 3.488, 6.267], [3.122, 9.0, 13.002], [3.375, 0.038, 13.252], [7.749, 8.847, 8.827], [3.724, 3.76, 15.673], [4.979, 1.137, 10.335], [2.561, 6.87, 11.999], [9.06, 3.06, 6.613], [9.16, 4.525, 7.257], [2.323, 1.757, 8.484], [10.217, 3.976, 10.936], [4.566, 4.538, 11.732], [2.233, 5.991, 10.612], [2.502, 4.258, 5.254], [5.231, 5.897, 5.476], [9.272, 8.311, 9.031], [8.842, 4.794, 10.983], [0.892, 1.212, 9.005], [1.892, 6.64, 9.046], [6.289, 8.009, 11.428], [4.808, 4.364, 14.613], [6.396, 6.218, 6.62], [3.685, 7.491, 13.086], [6.425, 4.864, 7.557], [9.197, 1.808, 7.646], [1.144, 8.663, 15.845], [5.918, 7.503, 7.476], [6.14, 3.351, 6.98], [2.119, 2.193, 6.931], [5.834, 2.175, 8.05], [2.849, 2.602, 9.779], [3.899, 4.96, 5.904], [5.208, 7.535, 12.518], [10.445, 3.09, 5.672], [4.702, 3.563, 6.231], [3.979, 7.325, 14.764], [2.838, 0.85, 11.956], [1.01, 4.965, 11.049], [7.665, 1.704, 12.712], [7.321, 6.802, 11.185], [3.666, 1.855, 10.978], [4.099, 3.03, 11.954], [10.32, 9.232, 8.296], [7.493, 2.953, 6.098], [4.263, 5.149, 13.259], [9.218, 8.109, 13.381], [9.558, 8.364, 10.684], [10.064, 2.726, 12.054], [9.209, 6.753, 8.464], [0.376, 6.528, 6.646], [5.028, 0.92, 8.714], [9.556, 10.463, 12.487], [9.854, 1.72, 9.129], [5.696, 10.062, 8.214], [9.309, 6.097, 7.016], [1.32, 4.409, 7.627], [1.686, 10.22, 15.848], [7.283, 10.21, 22.928], [5.343, 6.303, 20.62], [2.029, 2.475, 24.694], [5.533, 3.846, 23.218], [9.193, 3.593, 21.128], [9.226, 8.853, 20.768], [3.785, 6.43, 24.321], [1.962, 8.8, 21.11], [2.033, 3.845, 23.221], [5.472, 9.987, 19.215], [9.032, 9.097, 23.221], [5.598, 3.297, 17.637], [5.535, 5.285, 24.745], [7.086, 2.031, 20.745], [0.294, 7.471, 20.589], [7.281, 7.685, 22.737], [0.285, 6.432, 24.321], [0.28, 7.684, 22.737], [9.032, 7.726, 24.694], [5.535, 8.803, 21.066], [2.138, 10.174, 19.247], [5.534, 0.035, 24.744], [1.813, 4.688, 19.044], [0.011, 6.077, 18.912], [7.294, 3.484, 19.387], [0.112, 3.407, 18.951], [2.03, 7.725, 24.696], [0.304, 0.561, 19.173], [2.032, 9.096, 23.222], [7.284, 6.431, 24.32], [3.777, 7.684, 22.738], [7.48, 2.697, 15.603], [0.283, 1.182, 24.319], [0.282, 10.209, 22.931], [0.245, 2.094, 20.639], [9.054, 6.328, 20.963], [3.965, 1.168, 18.812], [9.366, 9.076, 17.5], [0.279, 2.433, 22.735], [5.85, 5.3, 15.418], [10.288, 3.528, 15.766], [8.964, 4.83, 19.537], [7.286, 7.47, 20.593], [9.032, 0.035, 24.744], [3.776, 2.433, 22.735], [5.618, 4.882, 19.189], [0.284, 4.961, 22.932], [2.033, 0.034, 24.745], [1.894, 3.567, 20.941], [5.53, 2.476, 24.69], [5.464, 3.559, 21.056], [3.736, 7.539, 20.703], [2.035, 5.283, 24.746], [3.783, 1.182, 24.319], [9.03, 2.476, 24.69], [3.783, 4.96, 22.931], [5.53, 7.726, 24.693], [9.033, 3.847, 23.219], [4.947, 1.299, 16.033], [7.283, 1.183, 24.317], [3.782, 10.209, 22.931], [9.817, 6.685, 16.154], [2.191, 6.249, 20.327], [5.532, 9.097, 23.22], [3.762, 2.339, 20.588], [7.278, 2.436, 22.734], [5.418, 0.935, 20.809], [8.863, 10.229, 19.044], [9.034, 5.285, 24.744], [8.866, 1.083, 20.697], [7.284, 4.962, 22.929], [4.962, 6.218, 17.761], [6.99, 0.944, 18.719], [0.994, 8.416, 18.819], [7.208, 8.932, 19.205], [5.298, 7.332, 16.262], [8.9, 9.011, 15.361], [6.422, 1.387, 14.111], [8.19, 5.191, 15.329], [2.018, 2.77, 17.44], [8.422, 4.222, 17.459], [4.967, 0.403, 13.425], [7.356, 6.039, 19.129], [0.333, 0.677, 15.816], [7.168, 7.421, 15.744], [9.071, 1.503, 17.634], [7.368, 0.093, 15.079], [7.463, 2.572, 17.427], [2.396, 10.485, 17.248], [4.001, 2.393, 17.04], [3.758, 8.887, 19.227], [3.696, 3.934, 19.134], [2.148, 1.066, 20.763], [0.711, 7.288, 17.24], [5.315, 8.922, 17.155], [5.617, 3.1, 14.02], [1.982, 5.978, 17.352], [2.567, 0.322, 14.639], [0.246, 2.29, 16.91]]}, "structure_after_r2SCAN": {"cell_angstrom": [10.5, 10.5, 30.0], "elements": "Si O O Si Si O O O O Si O O O Si O Si O Si O O O O Si O Si Si Si Si O O Si O O O Si Si Si Si O O O O Si O O O Si O O O O O O O O Si O O O O O O O O O Si O Si O Si O Si O O O Hf O O Hf O Hf Hf Hf O O Hf Hf O Hf O O O Hf O Hf O O O O O Hf Hf O O Hf O Hf O O O O O O Hf Hf O O Hf O O O O O Hf O Hf O O O Hf O Hf O O O Hf Hf O O Hf O O O O O O O Nb Th Nb Th O O O O O O O O Nb O Nb O O O Nb O O O O Nb", "tags": "011110101110101011011100011100110011010010000101001111111101111000100001212211212121211222211211112122212211112111122122121122222212211212112121111111111111111111111111111", "positions_angstrom": [[6.169, 8.598, 8.635], [8.904, 1.113, 10.313], [10.106, 3.28, 9.546], [8.949, 1.502, 11.887], [7.472, 5.29, 11.661], [3.147, 6.063, 6.876], [3.641, 5.384, 10.451], [7.966, 6.501, 6.133], [5.474, 8.168, 10.031], [8.816, 8.998, 12.023], [7.826, 4.873, 13.189], [3.481, 0.656, 8.296], [6.13, 4.569, 11.104], [1.668, 5.991, 7.566], [7.21, 9.35, 11.847], [1.436, 3.488, 6.267], [2.684, 9.342, 13.056], [3.131, 0.372, 13.078], [7.749, 8.847, 8.827], [3.615, 4.436, 15.425], [4.975, 1.232, 10.325], [2.438, 7.104, 11.882], [9.06, 3.06, 6.613], [9.16, 4.525, 7.257], [2.323, 1.757, 8.484], [10.145, 4.075, 10.91], [4.576, 4.688, 11.544], [2.165, 6.08, 10.574], [2.502, 4.258, 5.254], [5.231, 5.897, 5.476], [9.29, 8.331, 9.021], [8.834, 5.028, 10.878], [0.892, 1.212, 9.005], [1.892, 6.64, 9.046], [6.157, 8.166, 11.479], [4.806, 4.868, 14.392], [6.396, 6.218, 6.62], [3.408, 7.889, 12.968], [6.425, 4.864, 7.557], [9.197, 1.808, 7.646], [1.166, 9.483, 15.78], [5.918, 7.503, 7.476], [6.14, 3.351, 6.98], [2.119, 2.193, 6.931], [5.834, 2.175, 8.05], [2.894, 2.76, 9.624], [3.899, 4.96, 5.904], [4.928, 8.199, 12.508], [10.445, 3.09, 5.672], [4.702, 3.563, 6.231], [3.698, 7.594, 14.602], [2.691, 1.052, 11.694], [0.98, 5.02, 11.073], [7.486, 1.804, 12.6], [7.083, 6.859, 11.716], [3.662, 2.035, 10.849], [4.046, 3.208, 11.853], [10.358, 9.269, 8.422], [7.493, 2.953, 6.098], [4.369, 5.512, 12.96], [8.987, 8.161, 13.444], [9.453, 8.314, 10.748], [9.894, 2.841, 12.057], [9.209, 6.753, 8.464], [0.376, 6.528, 6.646], [5.028, 0.92, 8.714], [9.376, 10.533, 12.599], [9.854, 1.72, 9.129], [5.696, 10.062, 8.214], [9.309, 6.097, 7.016], [1.32, 4.409, 7.627], [1.403, 11.078, 15.551], [7.076, 11.091, 22.663], [5.14, 7.188, 20.306], [1.823, 3.356, 24.428], [5.327, 4.727, 22.953], [8.958, 4.474, 20.878], [9.018, 9.718, 20.507], [3.578, 7.311, 24.056], [1.777, 9.715, 20.857], [1.826, 4.726, 22.956], [5.267, 10.878, 19.044], [8.826, 9.978, 22.956], [5.381, 3.934, 17.451], [5.329, 6.166, 24.479], [6.921, 2.926, 20.466], [0.116, 8.333, 20.324], [7.075, 8.566, 22.472], [0.078, 7.312, 24.056], [0.073, 8.564, 22.471], [8.826, 8.607, 24.429], [5.323, 9.693, 20.816], [1.96, 11.092, 19.046], [5.328, 0.916, 24.479], [1.629, 5.465, 18.759], [-0.133, 6.929, 18.67], [7.139, 4.375, 19.124], [-0.136, 4.259, 18.747], [1.823, 8.606, 24.431], [0.122, 1.443, 18.921], [1.825, 9.976, 22.957], [7.078, 7.312, 24.055], [3.571, 8.564, 22.472], [7.294, 3.068, 15.376], [0.076, 2.063, 24.054], [0.076, 11.09, 22.665], [0.013, 2.972, 20.393], [8.87, 7.193, 20.68], [3.671, 1.921, 18.649], [9.178, 9.909, 17.286], [0.072, 3.314, 22.469], [5.872, 5.834, 15.125], [10.209, 4.105, 15.684], [8.771, 5.702, 19.232], [7.09, 8.32, 20.308], [8.826, 0.916, 24.479], [3.57, 3.314, 22.47], [5.447, 5.682, 18.908], [0.078, 5.842, 22.666], [1.827, 0.915, 24.48], [1.682, 4.433, 20.714], [5.324, 3.357, 24.425], [5.304, 4.406, 20.828], [3.527, 8.388, 20.425], [1.829, 6.164, 24.481], [3.577, 2.063, 24.054], [8.824, 3.357, 24.425], [3.577, 5.841, 22.666], [5.324, 8.607, 24.427], [8.827, 4.728, 22.953], [4.591, 1.878, 15.871], [7.077, 2.064, 24.052], [3.576, 11.09, 22.666], [9.744, 7.534, 15.991], [1.985, 7.136, 20.108], [5.326, 9.978, 22.955], [3.564, 3.213, 20.359], [7.072, 3.316, 22.469], [5.236, 1.818, 20.574], [8.638, 11.087, 18.775], [8.828, 6.166, 24.479], [8.681, 1.934, 20.473], [7.077, 5.843, 22.663], [4.801, 6.842, 17.438], [6.8, 1.781, 18.511], [0.837, 9.312, 18.599], [6.975, 9.779, 18.929], [5.12, 7.931, 15.938], [8.761, 9.768, 15.13], [6.163, 1.749, 13.959], [8.163, 6.114, 14.893], [1.84, 3.793, 17.413], [8.159, 5.124, 17.062], [4.724, 0.677, 13.333], [7.166, 6.913, 18.867], [-0.07, 1.3, 15.473], [7.017, 8.113, 15.463], [8.902, 2.36, 17.48], [7.014, 0.541, 15.086], [7.295, 3.422, 17.107], [1.944, 11.815, 16.909], [3.745, 3.097, 16.804], [3.551, 9.754, 18.942], [3.541, 4.815, 19.015], [1.925, 1.936, 20.567], [0.629, 8.104, 17.061], [4.975, 9.499, 16.76], [5.453, 3.476, 13.895], [1.901, 6.803, 17.17], [2.293, 1.024, 14.316], [0.183, 2.865, 16.795]]}, "run_times": ["melt and quench of 2 cells with the learned potential PET-MAD, 64 runs (171 atoms): 2,318 to 5,538 s each on 4 vCPUs (AMD EPYC, Intel Xeon).", "r²SCAN relaxation, 128 runs (171 atoms): 137 to 704 s each on 16 vCPUs (AMD EPYC, Intel Xeon).", "HSE06 single point, 4 runs (171 atoms): 494 to 1,164 s each on 16 vCPUs (AMD EPYC, Intel Xeon)."]}